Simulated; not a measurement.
{"formula": "C13H19ClO3", "space_group": "P2_1", "property": "orbital make-up of the electronic states", "method": {"name": "r²SCAN+rVV10, with Löwdin's projections of the states", "program": "our DFT code", "known_error": "In our tests on 61 crystals, our DFT code and VASP agreed within 0.05 eV on a centre and 1 point on a share nine times in ten, but another choice of orbitals often changes a share by 10 to 60% of itself, and typically moves a centre by 0.1 eV, or by 0.3 for an early metal's d and 0.7 for a metal's p."}, "notes": ["Our DFT code projects the states on free atoms' orbitals, made orthogonal by Löwdin's method, and our own script averages over energy, so counts and shares are approximate.", "A shell's centre is the mean energy of the middle 80% of its filled states, over all its element's atoms, and its marks are the means around their 10% and 90% points. Its count includes its share of the bonds, so a formally empty shell has one too.", "What a shell has below the lowest energy that is counted, as in the 2s bands of N, O and F, is left out, so its count can be short.", "Energies are from the valence-band top, and states are counted down to −12 eV. A shell may have gaps between its marks, so its centre is a mean and needn't be a level. Weight in a distant band can pull a mark far out, and the centre too.", "The shares of the highest filled and the lowest empty state are means over any states that are degenerate with them. Those within 0.3 eV can differ, since a flatter band nearby can outweigh that state.", "The rest of the states lies in shells that aren't named, such as most elements' outer s, or in no orbital, as between the atoms.", "The remaining notes are on the crystal's structure and ground state.", "In a crystal of molecules, the gap in r²SCAN+rVV10 was typically 35 to 45% narrower than by G₀W₀ in our tests."], "structure": {"cell": {"a": 7.18, "b": 6.843, "c": 12.274, "beta": 92.24}, "sites": [["C", "2a", -0.0041, 0, 0.1567], ["C", "2a", 0.0082, 0.7861, 0.1972], ["C", "2a", 0.1813, 0.7899, 0.5187], ["C", "2a", 0.1863, 0.9646, 0.5949], ["C", "2a", 0.1981, 0.0806, 0.1727], ["C", "2a", 0.2129, 0.7662, 0.237], ["C", "2a", 0.2216, 0.1008, 0.295], ["C", "2a", 0.2355, 0.8882, 0.3416], ["C", "2a", 0.2369, 0.2641, 0.1096], ["C", "2a", 0.2945, 0.8157, 0.037], ["C", "2a", 0.3167, 0.8934, 0.1532], ["C", "2a", 0.3703, 0.7232, 0.4829], ["C", "2a", 0.4753, 0.4233, 0.8217], ["H", "2a", 0.0261, 0.182, 0.8679], ["H", "2a", 0.0451, 0.5095, 0.9298], ["H", "2a", 0.0867, 0.258, 0.7378], ["H", "2a", 0.0459, 0.0104, 0.6129], ["H", "2a", 0.1033, 0.5878, 0.7994], ["H", "2a", 0.0978, 0.6718, 0.5514], ["H", "2a", 0.1352, 0.3771, 0.1279], ["H", "2a", 0.1503, 0.7968, 0.0082], ["H", "2a", 0.2282, 0.2365, 0.0218], ["H", "2a", 0.2632, 0.0863, 0.5612], ["H", "2a", 0.2639, 0.617, 0.2482], ["H", "2a", 0.3638, 0.6739, 0.0321], ["H", "2a", 0.3613, 0.914, 0.9802], ["H", "2a", 0.3627, 0.5748, 0.4494], ["H", "2a", 0.3753, 0.3221, 0.1309], ["H", "2a", 0.4031, 0.2828, 0.8208], ["H", "2a", 0.4164, 0.5137, 0.8851], ["H", "2a", 0.4821, 0.7332, 0.545], ["H", "2a", 0.4437, 0.494, 0.7437], ["O", "2a", 0.0935, 0.853, 0.4173], ["O", "2a", 0.2232, 0.2477, 0.3495], ["O", "2a", 0.4067, 0.8621, 0.3991], ["Cl", "2a", 0.3009, 0.8999, 0.7232]], "relaxed_in": "r²SCAN+rVV10", "starting_structure": "a measured one from the Crystallography Open Database"}, "values": {"filled_shells": {"C 2p": {"electrons_per_atom": 2.8, "centre_eV": -4.8, "lower_mark_eV": -8.5, "upper_mark_eV": -2.1}, "H 1s": {"electrons_per_atom": 0.7, "centre_eV": -5.02, "lower_mark_eV": -9.8, "upper_mark_eV": -2.3}, "O 2p": {"electrons_per_atom": 4.5, "centre_eV": -3.98, "lower_mark_eV": -8.3, "upper_mark_eV": -0.7}, "Cl 3p": {"electrons_per_atom": 5.1, "centre_eV": -2.72, "lower_mark_eV": -5.6, "upper_mark_eV": -1.5}}, "shares_within_0.3_eV_of_the_valence_band_top_percent": {"O 2p": 55, "C 2p": 35, "H 1s": 4, "Cl 3p": 1, "the rest": 4}, "shares_within_0.3_eV_of_the_conduction_band_bottom_percent": {"C 2p": 58, "O 2p": 30, "H 1s": 3, "the rest": 9}, "shares_of_the_highest_filled_state_percent": {"O 2p": 55, "C 2p": 36, "H 1s": 4, "Cl 3p": 1, "the rest": 4}, "shares_of_the_lowest_empty_state_percent": {"C 2p": 57, "O 2p": 29, "H 1s": 4, "the rest": 9}}, "ground_state": {"method": "r²SCAN+rVV10", "program": "our DFT code", "energy_above_hull_meV_per_atom": 172, "magnetic_order": "none"}, "notes_on_the_results": {"notes": ["The remaining notes are on the crystal's structure and ground state.", "Its volume ends 7% smaller than in the measured structure from which it began. The calculation leaves out thermal and zero-point expansion."]}, "run_times": {"this_property": ["Our DFT code, r²SCAN+rVV10 single point with density of states (72 atoms, 48 k-points, 320-point k-mesh for the density of states): 3.2 min on 16 vCPUs (AMD EPYC)."]}}